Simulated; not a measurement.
{"reaction": "SnH3(NEtMe) → SnH3(NHMe) + C2H4", "what": "Loss of an alkene from NEtMe in (ethylmethylamido)trihydridotin, in the gas", "ligands": {"NEtMe": "ethylmethylamido", "NHMe": "methylamido"}, "about": "Each species is calculated as one uncharged molecule in vacuum, in its lowest form found, whatever its form in a real solid, liquid or vapour. Molecules are chosen to fill series, and some have never been made.", "series": ["Loss of an alkene from NEtMe in MH3(NEtMe), in the gas", "Loss of an alkene from X in SnH3X, in the gas", "Loss of an alkene from NEtMe in Sn(NEtMe)Z3, in the gas"], "method": {"program": "The DFT code, in Gaussian basis sets, with all electrons and scalar relativity (X2C).", "structures": "Shapes, conformers and spins were searched with the learned potential OrbMol-v2. The lowest few of each spin were then relaxed in PBE0-D3(BJ), which also gave the harmonic vibrations. That used x2c-TZVPPall on C and H, and the energies' basis on other atoms.", "energies": "Single points on those structures, each with a search for lower electronic states, in x2c-TZVPPall (quadruple zeta from K on) with added diffuse functions, and with no counterpoise correction. Open shells are unrestricted, and so is a singlet where that lowers it. Each species has the spin that is lowest in ωB97M-V, which is the main method. ωB97M(2) is a double hybrid.", "CCSD(T)": "On restricted Hartree–Fock orbitals, in x2c-TZVPPall, plus MP2's change on going to x2c-QZVPPall with added diffuse functions. Hf to Hg instead have cc-pwCVTZ-PP and cc-pwCVQZ-PP, with core potentials. The valence is correlated, with any shells just under it, and the rest is frozen. It isn't extrapolated to a complete basis.", "thermal_terms": "An ideal gas at 1 bar, of rigid rotors with PBE0-D3(BJ)'s unscaled harmonic vibrations. The entropy of modes under about 100 cm⁻¹ is damped by Grimme's formula. Only one conformer counts, so entropies and free energies of floppy molecules are rough. All the methods share these terms, and the spin–orbit shift.", "charges_and_bond_orders": "Intrinsic charges and spin populations come from the DFT code's own form of intrinsic atomic orbitals, and bond orders are Wiberg–Mayer indices in similar orbitals.", "spin_orbit_coupling": "Its shift is that of self-consistent two-component PBE0, in a triple-zeta basis with spin–orbit core potentials on heavy atoms. A light degenerate radical has its first-order lowering instead, and a free F, Cl or Br atom has its hydride's shift plus that lowering (an atom's from the DFT code's built-in PBE atom)."}, "check_against_measurements": "This kind of step is unchecked, as the check had no such case. On 16 measured enthalpies of reductive elimination (of H2, CH4, SiH4 or a halogen, mostly from groups 13 and 14), ωB97M-V is off by a mean of 11 kJ/mol (3.7%), and passes the marks that were set beforehand.", "check_of_the_search": "Of 139 random reactions that were searched again, with 2.5 times the effort and other random starts, 0 of 263 species and 2 of 32 saddles came out over 4 kJ/mol lower. The largest fall in a barrier was 41 kJ/mol (13%). The reaction enthalpies moved by a mean of 0.1 kJ/mol (0.04%). That leaves out 1 whose repeat hadn't ended.", "products_less_reactants": {"enthalpy_at_298_K_kJ_per_mol": {"ωB97M-V": 78.3, "PBE0-D3(BJ)": 91.4, "r²SCAN-D4": 83.1, "ωB97M(2)": 80.6, "CCSD(T)": 75.6}, "agreement": "The 5 values agree on its sign. They span 16 kJ/mol, or 20% of ωB97M-V's.", "its_parts_kJ_per_mol": {"ωB97M-V electronic energy": 88.0, "spin–orbit shift": 0.0, "PBE0-D3(BJ) zero-point energy": -13.8, "heating to 298 K": 4.0}, "PBE0-D3(BJ)_entropy_at_298_K_J_per_mol_K": 166, "ωB97M-V_Gibbs_energy_at_1_bar_kJ_per_mol": {"298 K": 29, "500 K": -5, "700 K": -39}, "D3(BJ)_dispersion's_part_of_PBE0's_value_kJ_per_mol": 11.7}, "barrier": {"path": "One step, in the reactant's spin, in which a hydrogen moves from the alkyl group's second carbon to the ligand's donor atom, whose bond to that group breaks. No other mechanism was searched, and one may be faster.", "search": "It's the lowest found in 16 tries with the learned potential OrbMol-v2, refined in PBE0-D3(BJ). Only the potential's own saddle, which lies close by, was followed downhill to both sides.", "check_against_measurements": "This kind of step is unchecked, as the check had no such case. A check on 9 measured activation energies (of β-hydride elimination from alkyls of B, Al and Ga, and of the decay of SiH4, Si2H6 and GeH4) missed its marks, as only 5 gave a saddle in PBE0. With ωB97M-V added for such saddles, 9 of the same cases give one, and ωB97M-V is off by a mean of 10 kJ/mol (6.3%), and most on Si2H6, whose saddle lies under its products. Its changes between like molecules are 83% off, and too few are clear for a verdict.", "from_the_separate_reactants_to_the_saddle_without_tunnelling": {"enthalpy_at_298_K_kJ_per_mol": {"ωB97M-V": 260.9, "PBE0-D3(BJ)": 250.0, "r²SCAN-D4": 242.6, "ωB97M(2)": 260.7, "CCSD(T)": 257.9}, "agreement": "The 5 values agree on its sign. They span 18 kJ/mol, or 7% of ωB97M-V's.", "its_parts_kJ_per_mol": {"ωB97M-V electronic energy": 276.8, "spin–orbit shift": -0.1, "PBE0-D3(BJ) zero-point energy": -15.9, "heating to 298 K": 0.1}, "PBE0-D3(BJ)_entropy_at_298_K_J_per_mol_K": 0, "ωB97M-V_Gibbs_energy_at_1_bar_kJ_per_mol": {"298 K": 261, "500 K": 261, "700 K": 262}, "D3(BJ)_dispersion's_part_of_PBE0's_value_kJ_per_mol": -0.8}, "saddle_in_PBE0-D3(BJ)": {"imaginary_wavenumber_cm⁻¹": 1124, "breaking": [{"bond": "C–H", "length_Å": 1.698, "order": 0.29}, {"bond": "N–C", "length_Å": 1.553, "order": 0.86}], "forming": [{"bond": "N–H", "length_Å": 1.152, "order": 0.56}], "moving_hydrogen's_intrinsic_charge_e": 0.28, "centre's_intrinsic_charge_e": 0.76, "atoms_Å": "Sn 0.000 0.000 0.000; H -1.512 -0.752 0.231; H 0.841 0.252 1.455; H -0.148 1.432 -0.916; C 3.272 -2.379 -0.842; C 2.684 -1.068 -1.212; N 1.173 -1.398 -1.068; C 0.596 -1.808 -2.358; H 3.856 -2.381 0.075; H 1.593 -2.360 -0.594; H 3.769 -2.922 -1.642; H 2.899 -0.246 -0.521; H 2.847 -0.713 -2.232; H 1.223 -2.606 -2.765; H 0.570 -0.976 -3.063; H -0.415 -2.192 -2.220"}}, "rates": {"method": "Transition-state theory for this one path, with no tunnelling or recrossing. It's capped where the step or its reverse would outrun the collisions of hard spheres 5 Å across. It's the forward rate alone, in the high-pressure limit, so a small molecule at a reactor's pressure can be far slower, and a surface far faster. The rates aren't checked against measurements, and an error of 10 kJ/mol changes one 8-fold at 300 °C. The methods share their entropies, whose error can be tenfold too, and isn't in the spread.", "200 °C": {"log10_of_the_rate_per_s": {"ωB97M-V": -15.8, "PBE0-D3(BJ)": -14.6, "r²SCAN-D4": -13.8, "ωB97M(2)": -15.8, "CCSD(T)": -15.5}, "spread_across_methods_in_powers_of_ten": 2.0, "in_ωB97M-V": {"set_by": "the saddle", "ΔH_kJ_per_mol": 261, "log10_of_the_prefactor_of_exp(−ΔH/RT)_per_s": 13.0}}, "300 °C": {"log10_of_the_rate_per_s": {"ωB97M-V": -10.7, "PBE0-D3(BJ)": -9.8, "r²SCAN-D4": -9.1, "ωB97M(2)": -10.7, "CCSD(T)": -10.5}, "spread_across_methods_in_powers_of_ten": 1.7, "in_ωB97M-V": {"set_by": "the saddle", "ΔH_kJ_per_mol": 262, "log10_of_the_prefactor_of_exp(−ΔH/RT)_per_s": 13.1}}, "400 °C": {"log10_of_the_rate_per_s": {"ωB97M-V": -7.1, "PBE0-D3(BJ)": -6.3, "r²SCAN-D4": -5.7, "ωB97M(2)": -7.1, "CCSD(T)": -6.9}, "spread_across_methods_in_powers_of_ten": 1.4, "in_ωB97M-V": {"set_by": "the saddle", "ΔH_kJ_per_mol": 262, "log10_of_the_prefactor_of_exp(−ΔH/RT)_per_s": 13.2}}}, "species": [{"species": "SnH3(NEtMe)", "name": "(ethylmethylamido)trihydridotin", "formula": "C3H11NSn", "spin": "singlet", "starts_relaxed": {"by the learned potential": 24, "by DFT, until clearly higher": 3}, "in_PBE0-D3(BJ)": {"bonds_to_the_centre": [{"ligand": "H", "count": 2, "distances_Å": {"Sn–H": 1.706}, "bond_order": 0.94, "relaxed_force_constant_N_per_m": 221, "ligand's_intrinsic_charge_e": -0.14}, {"ligand": "H", "count": 1, "distances_Å": {"Sn–H": 1.721}, "bond_order": 0.9, "relaxed_force_constant_N_per_m": 207, "ligand's_intrinsic_charge_e": -0.17}, {"ligand": "NEtMe", "count": 1, "distances_Å": {"Sn–N": 2.04}, "bond_order": 0.82, "relaxed_force_constant_N_per_m": 255, "ligand's_intrinsic_charge_e": -0.36}], "angles_degrees": {"H–Sn–H": [110, 111], "H–Sn–N": [104, 109, 111]}, "centre's_charge_e": {"intrinsic": 0.81, "Bader": 1.59}, "dipole_moment_D": 0.41, "highest_filled_level_eV": -6.05, "orbital_gap_eV": 5.77, "zero_point_energy_kJ_per_mol": 341.4, "entropy_at_298_K_J_per_mol_K": 382, "strongest_harmonic_infrared_bands_[cm⁻¹,km/mol]": [[690, 218], [711, 113], [1886, 174], [1949, 271], [2942, 111]], "atoms_Å": "Sn 0.000 0.000 0.000; H -0.791 -0.536 -1.413; H -1.088 0.768 1.068; H 0.781 -1.325 0.772; C 2.272 0.178 -2.382; C 2.538 1.090 -1.204; N 1.337 1.461 -0.488; C 1.626 2.412 0.563; H 1.901 -0.802 -2.065; H 3.191 0.003 -2.943; H 1.534 0.618 -3.055; H 3.285 0.619 -0.539; H 3.008 2.014 -1.569; H 0.712 2.708 1.080; H 2.068 3.319 0.133; H 2.336 2.036 1.319"}}, {"species": "SnH3(NHMe)", "name": "trihydrido(methylamido)tin", "formula": "CH7NSn", "spin": "singlet", "starts_relaxed": {"by the learned potential": 16, "by DFT, until clearly higher": 2}, "in_PBE0-D3(BJ)": {"bonds_to_the_centre": [{"ligand": "H", "count": 2, "distances_Å": {"Sn–H": 1.707}, "bond_order": 0.94, "relaxed_force_constant_N_per_m": 221, "ligand's_intrinsic_charge_e": -0.15}, {"ligand": "H", "count": 1, "distances_Å": {"Sn–H": 1.72}, "bond_order": 0.9, "relaxed_force_constant_N_per_m": 208, "ligand's_intrinsic_charge_e": -0.17}, {"ligand": "NHMe", "count": 1, "distances_Å": {"Sn–N": 2.03}, "bond_order": 0.85, "relaxed_force_constant_N_per_m": 264, "ligand's_intrinsic_charge_e": -0.37}], "angles_degrees": {"H–Sn–H": [109, 111, 113], "H–Sn–N": [106, 112]}, "centre's_charge_e": {"intrinsic": 0.83, "Bader": 1.59}, "dipole_moment_D": 0.75, "highest_filled_level_eV": -6.52, "orbital_gap_eV": 6.16, "zero_point_energy_kJ_per_mol": 193.4, "entropy_at_298_K_J_per_mol_K": 329, "strongest_harmonic_infrared_bands_[cm⁻¹,km/mol]": [[506, 108], [689, 110], [1892, 189], [1953, 268], [2977, 95]], "atoms_Å": "Sn 0.000 0.000 0.000; H -0.119 -0.185 -1.693; H -0.956 1.340 0.498; H 1.613 0.179 0.525; C -2.052 -2.121 0.551; N -0.670 -1.747 0.788; H -2.799 -1.474 1.033; H -2.256 -2.110 -0.522; H -2.232 -3.144 0.895; H -0.429 -1.847 1.764"}}, {"species": "C2H4", "name": "ethylene", "formula": "C2H4", "smiles": "C=C", "spin": "singlet"}], "run_times": ["search over shapes, conformers and spins, with the learned potential OrbMol-v2, 3 runs (6 to 16 atoms): 14 to 54 s each on 4 vCPUs (AMD EPYC).", "PBE0-D3(BJ) relaxations and vibrations, in the DFT code (16 atoms): 199 s on 8 vCPUs (AMD EPYC).", "single points in four functionals, with PBE0's charges and bond orders, in the DFT code, 2 runs (16 atoms): 90 to 96 s each on 8 vCPUs (AMD EPYC).", "PBE0-D3(BJ) relaxations and vibrations, in the DFT code, 2 runs (6 to 10 atoms): 10 to 130 s each on 4 vCPUs (AMD EPYC).", "single points in four functionals, with PBE0's charges and bond orders, in the DFT code, 2 runs (6 to 10 atoms): 17 to 70 s each on 4 vCPUs (AMD EPYC).", "PBE0 single points without and with spin–orbit coupling, in the DFT code, 4 runs (6 to 16 atoms): 3 to 15 s each on 4 vCPUs (AMD EPYC).", "CCSD(T) in a triple-zeta basis, and MP2 in a quadruple-zeta one, in the DFT code, 2 runs (16 atoms): 86 to 99 s each on 16 vCPUs (AMD EPYC).", "CCSD(T) in a triple-zeta basis, and MP2 in a quadruple-zeta one, in the DFT code (10 atoms): 38 s on 8 vCPUs (AMD EPYC).", "CCSD(T) in a triple-zeta basis, and MP2 in a quadruple-zeta one, in the DFT code (6 atoms): 5 s on 4 vCPUs (AMD EPYC).", "search for the saddle point, with the learned potential OrbMol-v2 (16 atoms): 230 s on 4 vCPUs (AMD EPYC).", "PBE0-D3(BJ) saddle search and vibrations, in the DFT code (16 atoms): 97 s on 8 vCPUs (AMD EPYC)."]}